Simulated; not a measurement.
{"fragment": "HCHO", "formula": "CH2O", "face": "Al₃Ta(110)", "about": "Part of a network of reactions for the thermal atomic layer deposition of Al3Ta on itself. The slab was cut from the crystal at rev-vdW-DF2's lattice (a = 3.846, c = 8.550 Å), and is 8.1 Å thick, with its lowest 57% of atoms held and Al outermost. In rev-vdW-DF2 it had the lowest surface energy of 23 endings of 9 low-index faces that aren't polar, each in its smallest cell, at chemical potentials midway between those of the film's equilibria with its two neighbouring solids. In rev-vdW-DF2's tests of this slab with Cl, CO and an adatom, a finer k-mesh than the energies' moved an energy of adsorption by up to 0.01 eV (0.7%), a wider cell (where the site was the same) by 0.01 eV (0.6%), and more held layers by 0.04 eV (2.3%), where the percentages are of those energies' mean size.", "method": "Plane-wave PAW DFT. rev-vdW-DF2 made the structures and vibrations, from starts that learned potentials proposed, and r²SCAN+rVV10, optB88-vdW and RPBE are single points on those structures. optB88-vdW is close kin to rev-vdW-DF2, so their agreement shows little, and RPBE has no dispersion, so it binds large fragments too weakly. A star marks what is adsorbed. Each fragment is alone in its cell on a clean face, where a film that grows is crowded and rough. Energies are electronic, with no zero-point energy unless they say so. The slab is Al66Ta18, with its lowest 48 atoms held, in a cell of 1.40 nm² by 25 Å, with a dipole correction. Its k-mesh is 2×2 shifted for structures and 3×3 for energies, which are extrapolated from a Gaussian smearing of 0.2 eV. Each energy had a search for lower electronic states. rev-vdW-DF2's also tested for a magnet, and the other methods have spin only where it found one. Free molecules and solids were relaxed in rev-vdW-DF2 too, in cells and meshes of their own, and each method has one cutoff for them and the slab. Atoms count as bonded within 1.22 times the sum of their covalent radii plus 0.1 Å, and hollows of different stacking aren't told apart. Wavenumbers are with the slab held still, so by the reduced mass the stretch of a bond to one of its atoms is too low, by up to about half where that atom is much the lighter.", "search": "The learned potential PET-MAD relaxed 40 starts, which were made by docking it at random sites. It then tried 16 changes to the lowest. Another learned potential relaxed 96 more starts. DFT relaxed 3 of the proposed structures.", "known_errors": ["Against 9 binding energies of H, O and small molecules on Ru, Rh and Ir, derived from measurements, the mean absolute error was 0.33 eV (29% of the mean size) in rev-vdW-DF2, 0.49 (43%) in r²SCAN+rVV10, 0.33 (29%) in optB88-vdW and 0.29 (25%) in RPBE. In rev-vdW-DF2, all of them were too strong. RPBE's error is mostly that of NH₃ and two alkanes, which it binds too weakly or not at all. In rev-vdW-DF2, 7 differences between them of over 0.2 eV (0.61 on average) were 25% off, and 100% had the right sign. So rev-vdW-DF2 missed our pass mark (0.2 eV and 25%, with differences under 50% off and 85% right in sign). Trends between faces are barely tested. No measured case had a halogen, a precursor or a large ligand, or was on Mo or a compound.", "A random 75 early fragments were searched again, about three times as hard and from another seed. In rev-vdW-DF2 that found a state over 0.1 eV lower (3% of a mean formation energy) in 6 of them, by at most 0.8 eV. The larger ones among them had had about 50 to 65 starts on PET-MAD, where later ones have 112."], "adsorption_energy_eV": {"reaction": "HCHO(g) → HCHO*", "rev-vdW-DF2": -1.63, "r²SCAN+rVV10": -1.74, "optB88-vdW": -1.66, "RPBE": -0.87, "range": "0.87 eV, 59% of their mean size (0.11 eV without RPBE)", "signs": "agree"}, "formation_energy_eV": {"reaction": "CH4(g) + H2O(g) → HCHO* + 2 H2(g)", "rev-vdW-DF2": 0.71, "r²SCAN+rVV10": 0.87, "optB88-vdW": 0.6, "RPBE": 1.5, "range": "0.90 eV, 98% of their mean size (0.27 eV without RPBE)", "signs": "agree"}, "desorption": {"about": "Whole, by detailed balance with an ideal gas, assuming that every collision sticks with no barrier, on 15 sites a nm². It may react sooner. The adsorbate's atoms vibrate harmonically on a rigid slab, with imaginary modes and those under 50 cm⁻¹ raised to that, which understates the entropy of what is loosely bound.", "°C": [200, 300, 400], "rev-vdW-DF2_zero_point_change_on_adsorbing_eV": 0.08, "free_energy_of_adsorption_at_10_Pa_eV": {"rev-vdW-DF2": [-0.3, -0.03, 0.23], "r²SCAN+rVV10": [-0.41, -0.15, 0.11], "optB88-vdW": [-0.33, -0.07, 0.19], "RPBE": [0.46, 0.72, 0.99]}, "log10_rate_constant_per_s": {"rev-vdW-DF2": [1.0, 3.8, 5.8], "r²SCAN+rVV10": [-0.3, 2.8, 4.9], "optB88-vdW": [0.6, 3.5, 5.5], "RPBE": [9.1, 10.5, 11.5], "range": [9.4, 7.7, 6.6], "range_without_RPBE": [1.3, 1.0, 0.9]}}, "in_rev-vdW-DF2": {"bonded": "C to 2 Al and 1 Ta; O to 2 Al", "bonds_to_the_slab_Å": {"C1–Ta(s)": [2.36], "C1–Al(s)": [2.52, 2.52], "O4–Al(s)": [1.87, 1.87]}, "own_bonds_Å": {"C1–H2": 1.1, "C1–H3": 1.1, "C1–O4": 1.54}, "bader_charge_e": -1.54, "bader_charges_e": {"C1": -0.1, "H2": -0.01, "H3": -0.01, "O4": -1.42}, "work_function_eV": {"clean": 4.01, "with_it": 4.03}, "d_band_centre_of_the_bonded_atoms_when_clean_eV": 0.47, "largest_move_of_a_slab_atom_Å": 0.16, "wavenumbers_cm-1": "202 203 378 415 470 639 680 1150 1165 1413 2901 2943", "poses_and_their_eV_above_it_on_the_structures_mesh": [["C to 2 Al and 1 Ta; O to 2 Al", 0.0], ["C to 1 Al; O to 1 Al", 0.21], ["C to 1 Al; O to 1 Al and 1 Ta", 0.28]], "structure_Å": "C1 0.00 0.00 1.13; H2 -0.88 -0.32 1.71; H3 0.88 -0.32 1.71; O4 0.00 1.53 1.22; Ta(s) 0.00 -0.54 -1.17; Al(s) -1.44 1.76 0.04; Al(s) 1.44 1.76 0.04"}, "run_times": ["a search for a fragment's poses with the learned potential PET-MAD (88 atoms): 121 s on 16 vCPUs (AMD EPYC).", "relaxations with a learned potential, and not DFT (88 atoms): 10 s on one shared H100.", "rev-vdW-DF2 relaxation of a slab, 4 runs (84 to 88 atoms): 35 to 103 s each on 16 vCPUs (AMD EPYC).", "rev-vdW-DF2 single point on a slab, with a search for lower electronic states, 3 runs (84 to 88 atoms): 18 to 323 s each on 16 vCPUs (AMD EPYC, Intel Xeon).", "r²SCAN+rVV10 single point on a slab, with a search for lower electronic states, 2 runs (84 to 88 atoms): 126 to 128 s each on 16 vCPUs (AMD EPYC).", "optB88-vdW single point on a slab, with a search for lower electronic states, 2 runs (84 to 88 atoms): 29 to 71 s each on 16 vCPUs (AMD EPYC, Intel Xeon).", "RPBE single point on a slab, with a search for lower electronic states, 2 runs (84 to 88 atoms): 28 to 147 s each on 16 vCPUs (AMD EPYC, Intel Xeon).", "rev-vdW-DF2 force constants of an adsorbate by finite differences in the DFT code (88 atoms): 460 s on 16 vCPUs (Intel Xeon)."]}